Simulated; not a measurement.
{"material": "amorphous Si₉₅Zr₅ oxynitride with 23% N", "nominal_atomic_percent": {"N": 14.77, "O": 49.44, "Si": 34.0, "Zr": 1.79}, "how_its_cells_were_made": "The learned potential PET-MAD-S 1.6 cooled 6 melts of about 97 atoms (starting temperature 3900 to 4500 K) at 85 to 99 K/ps, with its pressure corrected to DFT's, to 45% of their starting temperature, and then to 300 K in a few ps. VASP, in r²SCAN+rVV10 without spin, then relaxed each glass's atoms and volume at 0 K. Springs kept the hot anions from pairing. So fast a quench leaves more disorder than a real glass has, and the composition may really crystallise or unmix.", "cell": "Number 6 of 6. One cell's values scatter about the glass's.", "atoms_in_the_cell": {"N": 14, "O": 47, "Si": 32, "Zr": 2}, "structure": {"method": "A learned potential's quench, last relaxed in r²SCAN+rVV10 by our DFT code.", "cubic_cell_side_angstrom": 10.618, "positions_angstrom": {"N": [[9.94, 1.53, 7.35], [3.82, 1.07, 9.95], [3.97, 1.98, 7.06], [0.71, 3.18, 6.06], [1.52, 0.45, 1.17], [6.27, 1.91, 0.63], [4.44, 3.7, 9.74], [2.2, 1.57, 3.78], [3.34, 3.79, 4.85], [2.96, 7.31, 8.27], [8.04, 8.92, 2.34], [3.19, 5.03, 7.23], [1.93, 2.48, 8.79], [7.6, 7.88, 10.24]], "O": [[6.35, 8.8, 4.72], [4.76, 2.72, 2.96], [2.46, 3.32, 0.9], [4.71, 0.79, 4.64], [7.96, 0.17, 4.28], [1.08, 3.9, 3.31], [8.83, 8.38, 4.84], [10.34, 3.85, 8.75], [7.54, 4.03, 2.06], [8.32, 3.5, 6.3], [2.43, 10.51, 7.8], [1.98, 5.03, 9.64], [9.66, 0.71, 10.29], [0.3, 7.24, 3.74], [6.56, 1.57, 6.44], [5.54, 3.97, 6.2], [1.81, 9.53, 3.39], [5.16, 8.57, 9.36], [0.01, 3.69, 0.91], [4.72, 7.37, 6.16], [7.42, 10.21, 8.84], [9.37, 5.64, 10.5], [3.81, 6.88, 0.65], [1.79, 8.28, 5.68], [6.76, 6.54, 1.86], [3.85, 5.05, 2.45], [6.84, 8.25, 7.41], [9.96, 8.61, 7.49], [6.67, 3.46, 8.37], [9.75, 6.3, 5.92], [8.47, 3.09, 10.41], [0.59, 6.52, 7.98], [5.07, 10.0, 6.73], [1.58, 5.77, 1.56], [8.47, 1.67, 2.05], [5.96, 4.96, 3.87], [10.34, 0.28, 3.09], [3.16, 9.27, 0.26], [0.58, 9.59, 9.48], [6.85, 5.28, 10.14], [3.96, 0.46, 2.07], [5.57, 8.74, 1.24], [8.52, 6.36, 8.23], [5.43, 5.91, 8.25], [8.52, 5.9, 3.69], [9.45, 2.24, 4.42], [2.88, 7.29, 3.29]], "Si": [[2.06, 5.86, 8.27], [6.82, 3.14, 6.8], [6.74, 8.73, 8.98], [4.45, 8.3, 0.19], [7.2, 5.37, 2.87], [5.03, 2.2, 10.35], [1.29, 4.18, 1.72], [5.8, 4.61, 9.14], [7.07, 8.08, 1.35], [1.67, 8.07, 4.06], [1.3, 0.36, 2.94], [9.72, 4.07, 10.26], [4.19, 6.49, 7.4], [3.07, 1.26, 8.34], [0.39, 10.62, 0.06], [5.08, 0.91, 6.19], [2.7, 3.62, 9.93], [4.54, 4.19, 3.61], [8.97, 1.07, 3.41], [3.94, 3.67, 6.44], [1.75, 3.11, 4.57], [7.75, 9.19, 3.92], [5.78, 8.61, 6.21], [3.04, 6.34, 1.99], [3.19, 0.19, 0.69], [9.65, 2.59, 5.95], [9.73, 6.96, 7.38], [9.48, 6.95, 4.45], [0.53, 2.76, 7.82], [8.07, 6.31, 9.81], [7.63, 2.69, 1.13], [3.91, 1.41, 3.39]], "Zr": [[1.61, 8.71, 7.61], [9.31, 10.48, 8.45]]}}, "density": {"method": "The volume that VASP's r²SCAN+rVV10 gave after the learned potential's quench.", "known_error": "It was 4% from the measured density (root mean square) in 45 oxide glasses and dense films.", "g_per_cm3": 2.81}, "thermal_conductivity": {"method": "Calculated by the harmonic theory of Allen and Feldman, in r²SCAN+rVV10 without spin, by our plane-wave PAW DFT code. That relaxed the cell's atoms again at its volume, to 0.003 eV/Å, and found its force constants by perturbation theory, at 500 eV and Γ. They were interpolated to 4×4×4 wavevectors, with the long-ranged forces of the Born charges. A mode's diffusivity sums its couplings to the others by the heat flux, and we gave that sum's delta function a Gaussian's standard deviation of 1.6 meV, which is four spacings of the lower half of the modes. The modes have Bose–Einstein statistics, and the structure is frozen at every temperature. Anharmonicity, the long free paths of sound waves, any electrons' heat and a film's interfaces are left out.", "known_error": "It usually reads low, and it failed its check on films. For about 55 bulk oxide glasses at room temperature, it gave a median 0.8 of the measured value, and 0.65 to 1.1 for eight in ten. About a quarter of those were measured as diffusivities, which we multiplied by our own heat capacities. For 19 oxide and nitride films the median was 0.8 too, but that range was 0.5 to 1.6, and it predicted the changes between one laboratory's films no better than assuming none. In–Zn and In–Ga–Zn oxides read 0.45 to 0.75, and no oxide of Hf or Zr could be checked. Other temperatures are nearly unchecked, and the cold values can be much lower still, as Si₃N₄'s was at 100 K.", "at_300_k_w_per_m_k": 1.06, "along_x_y_and_z_at_300_k_w_per_m_k": [1.09, 1.02, 1.06], "by_temperature_w_per_m_k": {"100 K": 0.475, "150 K": 0.697, "200 K": 0.854, "250 K": 0.969, "300 K": 1.06, "400 K": 1.17, "500 K": 1.25, "600 K": 1.3}}, "dielectric_response": {"method": "Perturbation theory in r²SCAN+rVV10 by our DFT code, on a shifted 2×2×2 mesh, with the ions' part from the harmonic modes at Γ. One soft mode can dominate that part in a cell.", "known_error": "These weren't themselves checked against measurements. In 356 oxide cells both constants were a median 2% above those of a method in VASP, whose static constant erred by about 25% against measured oxides. That one was 1.6 to 1.8 times too high for five of nine films with much La or Zr, and only 0.4 to 0.6 of the four highest measured constants, those of Nb₂O₅, SrTa₂O₆, LaLuO₃ and a bismuth borate.", "electronic_dielectric_constant": 2.87, "static_dielectric_constant": 5.76, "mean_born_charges_e": {"N": -2.13, "O": -1.78, "Si": 3.29, "Zr": 4.27}}, "run_times": ["r²SCAN+rVV10 relaxation, perturbation theory with a field and Allen–Feldman sums in our DFT code (95 atoms): 525 s on 16 vCPUs (AMD EPYC)."]}